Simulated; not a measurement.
{"formula": "NiCr5S8", "space_group": "P-1", "property": "orbital make-up of the electronic states", "method": {"name": "r²SCAN, with Löwdin's projections of the states", "program": "our DFT code", "known_error": "In our tests on 61 crystals, our DFT code and VASP agreed within 0.05 eV on a centre and 1 point on a share nine times in ten, but another choice of orbitals often changes a share by 10 to 60% of itself, and typically moves a centre by 0.1 eV, or by 0.3 for an early metal's d and 0.7 for a metal's p."}, "notes": ["Our DFT code projects the states on free atoms' orbitals, made orthogonal by Löwdin's method, and our own script averages over energy, so counts and shares are approximate.", "A shell's centre is the mean energy of the middle 80% of its filled states, over all its element's atoms, and its marks are the means around their 10% and 90% points. Its count includes its share of the bonds, so a formally empty shell has one too.", "Energies are from the Fermi level, and states are counted down to −12 eV, or −17 for Cr 3d and S 3p. A shell may have gaps between its marks, so its centre is a mean and needn't be a level. Weight in a distant band can pull a mark far out, and the centre too.", "Densities of states are of both spins, and are converged to about 5%, except beside narrow peaks and in dips. Those at the Fermi level are averaged over about 0.1 eV, so beside a steep edge they take in its tail.", "The rest of the states lies in shells that aren't named, such as most elements' outer s, or in no orbital, as between the atoms. Most metals' empty p shells aren't projected on, so their neighbours' counts and shares take in part of that weight.", "The remaining notes are on the crystal's structure and ground state.", "Without a U, r²SCAN can turn an insulating sulfide or selenide with moments into a metal, as r²SCAN did GaV₄S₈ in our tests, though most such metals had no gap in HSE06 either.", "r²SCAN can give a metal moments that are too large, or that the real one lacks, and can choose the wrong order.", "r²SCAN's large moments on Cr made several metals' volumes over 5% too large in our tests."], "caution": "The crystal's structure or ground state is in some doubt; see the notes after the results.", "values": {"filled_shells": {"Ni 3d": {"electrons_per_atom": 8.6, "centre_eV": -2.72, "lower_mark_eV": -4.9, "upper_mark_eV": -1.4}, "Cr 3d": {"electrons_per_atom": 4.7, "centre_eV": -2.98, "lower_mark_eV": -6.3, "upper_mark_eV": -1.3}, "S 3p": {"electrons_per_atom": 4.7, "centre_eV": -4.16, "lower_mark_eV": -6.2, "upper_mark_eV": -1.8}}, "states_at_the_fermi_level_per_eV_per_atom": 0.21, "mean_states_per_eV_per_atom_in_ranges_from_the_fermi_level": {"−1.5 to 0 eV": 0.35, "−0.3 to 0 eV": 0.2, "0 to 0.3 eV": 0.19, "0 to 1.5 eV": 0.48}, "shares_at_the_fermi_level_percent": {"Cr 3d": 46, "S 3p": 24, "Ni 3d": 22, "the rest": 8}, "states_at_the_fermi_level_per_eV_per_atom_of_its_element": {"Ni 3d": 0.66, "Cr 3d": 0.28, "S 3p": 0.089}}, "structure": {"cell": {"a": 6.543, "b": 6.64, "c": 6.909, "alpha": 104.99, "beta": 105.44, "gamma": 116.29}, "sites": [["Ni", "1a", 0, 0, 0], ["Cr", "1b", 0, 0, 0.5], ["Cr", "2i", 0.2461, 0.7236, 0.9949], ["Cr", "2i", 0.2527, 0.7203, 0.4908], ["S", "2i", 0.1976, 0.4466, 0.16], ["S", "2i", 0.1963, 0.4496, 0.6632], ["S", "2i", 0.2901, 0.022, 0.8264], ["S", "2i", 0.2871, 0.0242, 0.3289]], "relaxed_in": "r²SCAN", "starting_structure": "a calculated one from the Materials Project"}, "ground_state": {"method": "r²SCAN", "program": "our DFT code", "energy_above_hull_meV_per_atom": 13, "magnetic_order": "ferrimagnetic", "kind_of_order_is_decided_in_this_method": false}, "notes_on_the_results": {"notes": ["Within 1.5 eV of the Fermi level the density of states, per eV and atom and averaged over about 0.1 eV, is highest (1.07) at −1.35 eV. Within 1.5 eV of the Fermi level it is lowest (0.010) at −0.60 eV.", "The remaining notes are on the crystal's structure and ground state.", "The magnetic order is undecided, since the lowest states are too close to rank with confidence."]}, "run_times": {"this_property": ["Our DFT code, r²SCAN single point with density of states (14 atoms, 294 k-points, 1,716-point k-mesh for the density of states, spin-polarised): 8.3 min on 16 vCPUs (AMD EPYC)."]}}